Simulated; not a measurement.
{"formula": "CuAlSiSe4", "space_group": "I-4", "property": "lattice thermal conductivity", "of": {"temperature_K": 600}, "method": {"name": "the phonons' Boltzmann equation with three-phonon, four-phonon and isotope scattering, and wave-like tunnelling between branches, on forces from r²SCAN", "program": "The DFT code, phono3py 4.13 and FourPhonon 1.3, with our own scripts for the force constants", "known_error": "In our test of r²SCAN near 300 K on 44 crystals that are bonded in three dimensions, it lay typically 13% above single crystals' measured values and 50% above polycrystals', and one in ten was off by a factor of 2."}, "notes": ["The crystal is taken as perfectly ordered, and any mixing of its elements on one kind of site, as in a solid solution, would usually lower the conductivity, and greatly if their masses differ widely.", "The conductivity is a mean over directions, for the perfect lattice as it is at 0 K, whether or not that survives to this temperature.", "The force constants were fitted to the forces in 206 randomly displaced supercells, with Born charges found by perturbation theory with r²SCAN.", "The strongest bonds set the cubic forces' share, which says little of a loosely held atom.", "The carriers' medians are weighted by the heat that each mode carries, and that of the free path needn't be the product of the other two. These medians follow whichever modes still carry the heat, so more scattering can raise them.", "Branches are counted from the lowest at each wavevector.", "The phonons' mesh has 1,694 wavevectors, and a listed mode's share of the heat is that of all its equivalent wavevectors together. The modes nearest Γ also stand for the longer waves that the mesh misses, so their shares, and those of the lowest frequencies, depend on the mesh. The four-phonon rates are sampled at random, so the lifetime and share of a mode that is scattered mostly that way can be far off.", "Tunnelling between branches is in the conductivity, and is left out of the shares of the heat and of the medians.", "Wavevectors q are in the reciprocal axes of the conventional cell.", "The remaining notes are on the crystal's structure and ground state.", "r²SCAN puts Cu's and Ag's filled d levels too high, so such a compound's gap is typically 0.6 to 1.1 eV too narrow, and can close."], "values": {"conductivity_W_per_m_K": 2.8, "conductivity_by_axis_W_per_m_K": {"a": 2.6, "b": 2.6, "c": 3.4}, "isotopically_pure_conductivity_W_per_m_K": 2.9, "conductivity_in_100_nm_grains_W_per_m_K": 1.7, "conductivity_by_axis_within_one_100_nm_grain_W_per_m_K": {"a": 1.6, "b": 1.6, "c": 2.1}, "frequency_below_which_heat_is_carried_in_100_nm_grains_cm-1": {"50%": 43, "90%": 84}, "percent_of_heat_by_the_lowest_three_branches_in_100_nm_grains": 88, "lattice_thermal_diffusivity_mm2_per_s": 1.6, "isochoric_heat_capacity_MJ_per_m3_K": 1.74, "heat_carriers": {"median_free_path_nm": 57, "median_speed_km_per_s": 2.4, "median_lifetime_ps": 24, "percent_of_heat_capacity_that_carries_half_the_heat": 0.62}, "frequency_below_which_heat_is_carried_cm-1": {"50%": 35, "90%": 62}, "percent_of_heat_by_frequency_cm-1": {"0 to 20": 20, "20 to 30": 18, "30 to 40": 20, "40 to 50": 18, "50 to 60": 12, "60 to 70": 4, "70 to 80": 1, "80 to 90": 1, "90 to 100": 1, "over 100": 5}, "percent_of_heat_by_branch": {"1": 43, "2": 30, "3": 21, "4": 1, "5": 1, "6": 1, "7 to 21": 4}, "modes_that_carry_the_most_heat": [{"branch": 1, "at": "q = (1/11, 0, 1/7)", "equivalent_wavevectors": 8, "frequency_cm-1": 13, "speed_km_per_s": 1.9, "lifetime_ps": 150, "percent_of_heat": 3.9}, {"branch": 1, "at": "q = (1/11, 0, 0)", "equivalent_wavevectors": 4, "frequency_cm-1": 13, "speed_km_per_s": 2.4, "lifetime_ps": 130, "percent_of_heat": 3.5}, {"branch": 3, "at": "q = (1/11, 0, 1/7)", "equivalent_wavevectors": 8, "frequency_cm-1": 32, "speed_km_per_s": 4.3, "lifetime_ps": 26, "percent_of_heat": 3.4}, {"branch": 3, "at": "q = (1/11, 0, 0)", "equivalent_wavevectors": 4, "frequency_cm-1": 21, "speed_km_per_s": 3.8, "lifetime_ps": 46, "percent_of_heat": 2.9}, {"branch": 3, "at": "q = (0, 0, 1/7)", "equivalent_wavevectors": 2, "frequency_cm-1": 19, "speed_km_per_s": 4.0, "lifetime_ps": 93, "percent_of_heat": 2.7}, {"branch": 2, "at": "q = (1/11, 0, 0)", "equivalent_wavevectors": 4, "frequency_cm-1": 16, "speed_km_per_s": 2.9, "lifetime_ps": 69, "percent_of_heat": 2.5}, {"branch": 1, "at": "q = (1/11, 1/11, 1/7)", "equivalent_wavevectors": 8, "frequency_cm-1": 19, "speed_km_per_s": 2.4, "lifetime_ps": 64, "percent_of_heat": 2.4}, {"branch": 2, "at": "q = (1/11, 0, 1/7)", "equivalent_wavevectors": 8, "frequency_cm-1": 20, "speed_km_per_s": 2.8, "lifetime_ps": 39, "percent_of_heat": 2.1}], "heat_capacity_weighted_anharmonic_linewidth_percent_of_frequency": 3.5, "that_linewidth_without_four_phonon_scattering_percent": 2.2, "cubic_forces_at_classical_thermal_displacements_percent_of_harmonic": 25, "four_phonon_percent_of_heat_carrying_phonons_scattering": 16, "tunnelling_percent_of_conductivity": 5}, "structure": {"cell": {"a": 5.627, "c": 10.281}, "sites": [["Cu", "2a", 0, 0, 0], ["Al", "2b", 0, 0, 0.5], ["Si", "2c", 0, 0.5, 0.25], ["Se", "8g", 0.2443, 0.2537, 0.367]], "relaxed_in": "r²SCAN", "starting_structure": "a calculated one, made by putting other elements into a structure from the Materials Project or the Crystallography Open Database and relaxing it with the learned potential PET-OMat"}, "ground_state": {"method": "r²SCAN", "program": "dft", "energy_above_hull_meV_per_atom": 9, "magnetic_order": "none"}, "notes_on_the_results": {"notes": ["The conductivity would be 19% higher without four-phonon scattering, and 1% lower in the relaxation-time approximation.", "Our own correction for the longest sound waves, which phono3py's mesh samples poorly, gives 12% of the conductivity.", "The grains' walls are taken to scatter every phonon. The conductivity in grains includes 0.13 W/(m K) of tunnelling, which was calculated again with the walls' scattering added to the modes' widths. The values by axis within one grain include tunnelling.", "Tunnelling isn't calculated again for the mean values without four-phonon scattering and with one isotope of each element, but is held at 0.13 W/(m K).", "By the fitted force constants, the lowest optical mode at Γ is 74 cm⁻¹, with 64% of its kinetic energy on Se and 33% on Cu; and the lowest mode of the waves that double the cell, at q = (1/2, 0, 1/2), is 53 cm⁻¹, with 67% of its kinetic energy on Se and 22% on Cu. A mode can be low because its atoms are heavy, so these shares needn't show which atom is held most loosely.", "A separate calculation of its harmonic spectrum, by frozen waves, found no imaginary mode at its own wavevectors."]}, "run_times": {"this_property": ["Drawing of randomly displaced supercells: 2 s on 4 vCPUs (AMD EPYC).", "r²SCAN single point, 180 runs: from 13 s (21 atoms, 12 k-points) to 42 s (35 atoms, 2×2×2 k-mesh) on 4 vCPUs (AMD EPYC), summing to 72 min.", "r²SCAN single point, 30 runs: from 9 s to 20 s (both of those: 35 atoms, 12 k-points) on 16 vCPUs, summing to 6.5 min.", "r²SCAN DFPT permittivity and Born charges with their ground state (7 atoms, 5×5×5 k-mesh, further k-points of its own for the field's response): 17 s on 16 vCPUs (AMD EPYC).", "phono3py and FourPhonon, phonon Boltzmann transport with three-phonon scattering and randomly sampled four-phonon processes, after a fit of force constants to given forces (7 atoms, 1,694 three-phonon q-points): 4.4 min on 16 vCPUs (AMD EPYC).", "Together these used 7.8 vCPU-hours."]}}